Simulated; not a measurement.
{"material": "amorphous W₇₀Si₁₉Ti₁₁", "nominal_atomic_percent": {"Si": 19.0, "Ti": 11.0, "W": 70.0}, "how_its_cells_were_made": "The learned potential PET-MAD-S 1.6 cooled 6 melts of about 100 atoms (starting temperature 3100 to 3700 K) at 35 to 41 K/ps, with its pressure corrected to DFT's, to 45% of their starting temperature, and then to 300 K in a few ps. VASP, in r²SCAN at one k-point, without spin, then relaxed each glass's atoms and volume at 0 K. So fast a quench leaves more disorder than a real glass has, and the composition may really crystallise or unmix.", "cell": "Number 1 of 6. One cell's values scatter about the glass's.", "atoms_in_the_cell": {"Si": 19, "Ti": 11, "W": 70}, "structure": {"method": "A learned potential's quench, relaxed in r²SCAN by VASP.", "cubic_cell_side_angstrom": 11.63, "positions_angstrom": {"Si": [[1.48, 9.64, 6.65], [5.81, 0.51, 4.15], [9.16, 1.74, 6.26], [3.3, 6.71, 7.61], [5.96, 6.02, 1.96], [6.35, 1.53, 9.1], [7.71, 8.78, 11.26], [11.2, 1.59, 4.58], [9.65, 1.41, 2.47], [2.62, 3.56, 3.49], [5.31, 4.27, 0.36], [4.87, 5.71, 10.12], [10.68, 8.26, 2.65], [1.45, 1.93, 11.47], [9.3, 4.05, 3.32], [7.28, 1.0, 1.99], [4.26, 10.46, 10.83], [8.97, 9.86, 6.4], [3.53, 7.76, 2.67]], "Ti": [[2.93, 7.94, 5.29], [7.58, 8.95, 8.44], [9.03, 10.37, 1.46], [5.27, 8.2, 10.03], [0.67, 7.46, 7.91], [7.75, 3.92, 1.25], [4.26, 4.27, 8.22], [3.97, 11.25, 6.04], [11.44, 8.65, 5.12], [3.6, 6.06, 0.87], [2.19, 11.47, 1.29]], "W": [[2.55, 4.63, 5.87], [9.15, 4.38, 5.97], [4.21, 1.79, 7.58], [2.88, 8.88, 0.36], [8.78, 2.86, 8.5], [8.5, 0.05, 4.36], [5.53, 2.91, 2.65], [9.69, 10.3, 10.44], [11.03, 10.94, 3.14], [9.15, 4.81, 10.7], [1.0, 7.18, 1.01], [2.94, 9.49, 8.75], [10.55, 5.69, 1.83], [7.52, 5.89, 8.22], [7.05, 6.36, 11.26], [1.93, 2.4, 8.82], [4.11, 10.1, 3.51], [0.19, 5.77, 5.96], [4.96, 0.02, 1.46], [10.96, 0.68, 0.38], [0.49, 8.59, 10.22], [8.02, 7.47, 2.2], [10.86, 0.89, 8.93], [1.34, 4.39, 1.32], [1.61, 11.16, 4.55], [2.74, 4.14, 10.73], [0.99, 1.83, 2.56], [10.98, 11.51, 6.24], [4.74, 2.83, 5.19], [10.37, 5.17, 8.27], [5.53, 8.61, 1.09], [5.36, 10.79, 8.43], [1.18, 6.44, 3.56], [5.74, 7.85, 3.97], [9.9, 7.71, 0.28], [6.66, 3.84, 6.87], [8.75, 8.97, 4.14], [6.93, 5.13, 4.09], [8.32, 11.61, 8.29], [1.48, 9.1, 2.98], [1.69, 0.22, 7.61], [5.08, 5.83, 6.02], [6.75, 11.01, 10.7], [0.07, 3.97, 4.04], [9.75, 7.38, 6.84], [6.64, 1.05, 6.55], [3.46, 2.57, 1.11], [6.47, 10.09, 5.67], [1.24, 11.17, 10.24], [0.06, 9.77, 0.78], [7.61, 2.52, 4.29], [6.77, 10.17, 2.73], [11.33, 3.22, 10.04], [10.76, 9.73, 8.13], [9.58, 7.47, 9.44], [2.57, 6.86, 10.05], [8.69, 1.61, 10.84], [3.83, 1.18, 10.31], [6.07, 1.97, 11.62], [7.39, 7.16, 5.86], [0.08, 5.83, 10.53], [11.44, 2.93, 6.93], [1.97, 2.01, 5.54], [5.21, 8.42, 7.16], [1.45, 4.9, 8.31], [6.74, 3.91, 9.92], [4.12, 5.51, 3.6], [9.82, 6.39, 4.26], [10.59, 3.24, 1.03], [3.49, 1.13, 3.45]]}}, "density": {"method": "The volume that VASP's r²SCAN gave after the learned potential's quench.", "known_error": "Against 31 measured amorphous metals it was 3% high on average, and its root-mean-square error in a change was 9%.", "g_per_cm3": 14.7}, "resistivity": {"method": "Calculated by the Kubo–Greenwood formula, in r²SCAN without spin, by our plane-wave PAW DFT code, at 500 eV on a shifted 3×3×3 mesh. The formula's delta function is broadened to a half-width of 0.1 eV at 1/e of its height. The conductivity is averaged over the axes. The structure is VASP's relaxed one, with no thermal motion, so the temperature enters only by the Fermi function. Spin–orbit coupling, localisation beyond the cell, and a real sample's impurities, voids and surfaces are left out.", "known_error": "It narrowly missed our bar on 93 measured amorphous metals with under 40% of Mn, Fe and Co. It was about 10% low on average, and the root-mean-square error of the logarithm was 26% (32% among films), against 53% for one constant. By a split made afterwards, the 71 that are based on transition metals give 21% against 28%, with 83% of clearly different pairs in the right order, where our bar is 85%. All ten that measure over 300 µΩ cm came out at 0.4 to 0.7 of that. Only one of the 93 held nitrogen, and none was a boride or phosphide of an early transition metal.", "cautions": ["Some of these results are doubtful; see the notes after them."], "at_300_k_microohm_cm": 196.0, "at_other_broadenings_microohm_cm": {"0.05 eV": 208.0, "0.2 eV": 171.0, "0.4 eV": 163.0}, "notes_on_the_results": {"cautions": ["In this cell, Bragg reflections are stronger than in most of our glasses, and such partial order can lower the resistivity.", "In this cell, the program found no broadening at which the conductivity is level at 300 K.", "Among the checked alloys that were calculated at 100 to 200 µΩ cm, one constant did as well as this method (22%), so a small difference from another such alloy may not be real."]}}, "density_of_states": {"method": "Our sums over the same levels, in r²SCAN without spin, by our plane-wave PAW DFT code, each broadened by exp(−x²/s²) with s = 0.15 eV, and counting both spins.", "known_error": "It wasn't checked against measurements. A measured Sommerfeld coefficient is larger than the bare one, by the electrons' coupling to vibrations and spins.", "at_the_fermi_level_per_ev_and_atom": 0.57}, "run_times": ["r²SCAN ground state and Kubo–Greenwood sums in our DFT code (100 atoms): 245 s on 16 vCPUs (AMD EPYC)."]}